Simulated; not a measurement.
{"formula": "La3CuO", "space_group": "Cmcm", "property": "Bader charges", "method": {"name": "r²SCAN, with Bader's analysis of the density", "program": "our DFT code", "known_error": "In our tests on over 100 crystals, our DFT code's and VASP's mean charges of an element differed by 0.01 e in the median, and by about 0.3 e at most, in perchlorates, where our DFT code's match a calculation with all the electrons."}, "notes": ["Sites are numbered by element in the order of the structure's list, and are given only where an element's atoms differ by 0.05 e or more.", "A Bader charge is not an oxidation state: in a salt it's usually smaller, and in an alloy it also counts how the atoms share the space.", "Our own script averages the atoms' charges, and gives any maximum of the density on a bond between two like atoms of a non-metal or metalloid to those atoms."], "caution": "Some of these results are doubtful; see the notes after them.", "structure": {"cell": {"a": 3.868, "b": 12.689, "c": 9.927}, "sites": [["La", "4c", 0, 0.0662, 0.25], ["La", "8f", 0, 0.372, 0.0619], ["Cu", "4c", 0, 0.7523, 0.25], ["O", "4a", 0, 0, 0]], "relaxed_in": "r²SCAN", "starting_structure": "a calculated one from the Alexandria database"}, "values": {"mean_charges_e": null}, "ground_state": {"method": "r²SCAN", "program": "our DFT code", "energy_above_hull_meV_per_atom": 52, "magnetic_order": "ferromagnetic", "kind_of_order_is_decided_in_this_method": false}, "notes_on_the_results": {"notes": ["A run for this analysis departs from the ground state's: a moment differs by 0.22 μB. So one of the two isn't converged, or they are in different states. For that reason its figures, which follow, don't count as the crystal's values.", "Bader charges, in e, as each element's mean: La +1.01, Cu −1.59 and O −1.45.", "Where an element's atoms differ, their charges by site are: La1 +0.97 and La2 +1.03.", "The atoms' regions have mean volumes, in Å³, of: La 26.6, Cu 28.6 and O 13.5.", "The remaining notes are on the crystal's structure and ground state.", "Another structure of this formula, one built by analogy with a form of La₃AuO, in space group Pnma, lies 40 meV per atom below the crystal.", "The magnetic order is undecided, since the lowest states are too close to rank with confidence. DFT often gives a metal weak moments that the real one lacks, so this one's may not be real."]}, "run_times": {"this_property": ["Our DFT code, r²SCAN single point with Bader charges, 2 runs (10 atoms, 432 k-points, spin-polarised): 73 s to 2.7 min each on 16 vCPUs (AMD EPYC)."]}}